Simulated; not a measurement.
{"formula": "GaAlP2S8", "space_group": "P222", "property": "effective masses", "method": {"name": "r²SCAN+rVV10 without spin–orbit coupling or phonons, as the bare bands' conductivity masses, averaged over each edge's carriers at 300 K", "program": "The DFT code and BoltzTraP2 26.3.1", "known_error": "In our tests against HSE06 with spin–orbit coupling, r²SCAN's mean masses were 8% off for the electrons of 12 semiconductors and 13% off for the holes of nine, which were mostly too light."}, "notes": ["A carrier's mass is the harmonic mean over directions.", "The distance to the next band is the least at one k-point, among the states within 0.1 eV of the edge.", "Coordinates of k are in the reciprocal axes of the conventional cell.", "The remaining notes are on the crystal's structure and ground state.", "The gap in r²SCAN+rVV10 is typically 20 to 30% too narrow, by our tests."], "caution": "The crystal's structure or ground state is in some doubt; see the notes after the results.", "values": {"electron_mass_mₑ": 2.6, "electron_masses_by_direction_mₑ": {"along a": 1.5, "along c": 4.1, "along b": 4.4}, "electron_density_of_states_mass_mₑ": 5.1, "effective_density_of_conduction_states_at_300_K_per_cm3": 2.9e+20, "conduction_bottom_at": "near k = (0.5, 0.4, 0)", "distance_to_the_next_conduction_band_eV": 0.06, "hole_mass_mₑ": 2.1, "hole_masses_by_direction_mₑ": {"along a": 1.1, "along b": 3.3, "along c": 4.4}, "hole_density_of_states_mass_mₑ": 2.1, "effective_density_of_valence_states_at_300_K_per_cm3": 7.5e+19, "valence_top_at": "zone-boundary point k = (0.5, 0, 0)", "distance_to_the_next_valence_band_eV": 0.6}, "structure": {"cell": {"a": 5.649, "b": 5.728, "c": 9.343}, "sites": [["Ga", "1a", 0, 0, 0], ["Al", "1f", 0.5, 0, 0.5], ["P", "1c", 0, 0.5, 0], ["P", "1d", 0, 0, 0.5], ["S", "4u", 0.2128, 0.2781, 0.1168], ["S", "4u", 0.2252, 0.2051, 0.6199]], "relaxed_in": "r²SCAN+rVV10", "starting_structure": "a calculated one, made by putting other elements into a structure from the Materials Project or the Crystallography Open Database and relaxing it with the learned potential PET-OMat"}, "ground_state": {"method": "r²SCAN+rVV10", "program": "dft", "energy_above_hull_meV_per_atom": 38, "magnetic_order": "none"}, "notes_on_the_results": {"notes": ["The remaining notes are on the crystal's structure and ground state.", "The crystal's relaxation moved far from the starting structure."]}, "run_times": {"this_property": ["r²SCAN+rVV10 single point with band energies, 5 runs (12 atoms, 36 k-points): from 8 s (bands at 42 k-points) to 19 s (bands at 255 k-points) on 16 vCPUs (AMD EPYC), summing to 76 s.", "r²SCAN+rVV10 single point with band energies (12 atoms, 36 k-points, bands at 1 k-point): 10 s on 4 vCPUs (AMD EPYC).", "BoltzTraP2, band interpolation and Boltzmann transport (12 atoms, 5 bands, 509 irreducible k-points): 3 s on 4 vCPUs (Intel Xeon).", "Together these used 21 vCPU-minutes."]}}